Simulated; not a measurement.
{"formula": "Nb3Co5", "space_group": "Cmmm", "property": "orbital make-up of the electronic states", "method": {"name": "r²SCAN, with Löwdin's projections of the states", "program": "our DFT code", "known_error": "In our tests on 61 crystals, our DFT code and VASP agreed within 0.05 eV on a centre and 1 point on a share nine times in ten, but another choice of orbitals often changes a share by 10 to 60% of itself, and typically moves a centre by 0.1 eV, or by 0.3 for an early metal's d and 0.7 for a metal's p."}, "notes": ["Our DFT code projects the states on free atoms' orbitals, made orthogonal by Löwdin's method, and our own script averages over energy, so counts and shares are approximate.", "A shell's centre is the mean energy of the middle 80% of its filled states, over all its element's atoms, and its marks are the means around their 10% and 90% points. Its count includes its share of the bonds, so a formally empty shell has one too.", "Energies are from the Fermi level, and states are counted down to −12 eV, or −17 for Nb 4d. A shell may have gaps between its marks, so its centre is a mean and needn't be a level. Weight in a distant band can pull a mark far out, and the centre too.", "Densities of states are of both spins, and are converged to about 5%, except beside narrow peaks and in dips. Those at the Fermi level are averaged over about 0.1 eV, so beside a steep edge they take in its tail.", "The rest of the states lies in shells that aren't named, such as most elements' outer s, or in no orbital, as between the atoms. Most metals' empty p shells aren't projected on, so their neighbours' counts and shares take in part of that weight.", "The remaining notes are on the crystal's structure and ground state.", "r²SCAN puts the magnetic metals Cr, Fe and Co too low in energy beside many of their compounds, so one that has been made can seem unstable, most of all where that element is among its competing phases.", "r²SCAN can give a metal moments that are too large, or that the real one lacks, and can choose the wrong order."], "caution": "The crystal's structure or ground state is in some doubt; see the notes after the results.", "values": {"filled_shells": {"Nb 4d": {"electrons_per_atom": 4.4, "centre_eV": -2.87, "lower_mark_eV": -4.9, "upper_mark_eV": -0.6}, "Co 3d": {"electrons_per_atom": 7.7, "centre_eV": -2.58, "lower_mark_eV": -4.3, "upper_mark_eV": -1.0}}, "states_at_the_fermi_level_per_eV_per_atom": 0.52, "mean_states_per_eV_per_atom_in_ranges_from_the_fermi_level": {"−1.5 to 0 eV": 0.98, "−0.3 to 0 eV": 0.58, "0 to 0.3 eV": 0.53, "0 to 1.5 eV": 1.0}, "shares_at_the_fermi_level_percent": {"Co 3d": 43, "Nb 4d": 42, "the rest": 15}, "states_at_the_fermi_level_per_eV_per_atom_of_its_element": {"Nb 4d": 0.58, "Co 3d": 0.35}}, "structure": {"cell": {"a": 6.392, "b": 7.974, "c": 4.251}, "sites": [["Nb", "2a", 0, 0, 0], ["Nb", "4j", 0, 0.2905, 0.5], ["Co", "2b", 0.5, 0, 0], ["Co", "4e", 0.25, 0.25, 0], ["Co", "4h", 0.2084, 0, 0.5]], "relaxed_in": "r²SCAN", "starting_structure": "a guess, made by putting other elements into a known structure and scaling its cell"}, "ground_state": {"method": "r²SCAN", "program": "our DFT code", "energy_above_hull_meV_per_atom": 65, "magnetic_order": "ferrimagnetic", "kind_of_order_is_decided_in_this_method": false}, "notes_on_the_results": {"notes": ["Within 1.5 eV of the Fermi level the density of states, per eV and atom and averaged over about 0.1 eV, is highest (1.66) at +1.35 eV. Within 1.5 eV of the Fermi level it is lowest (0.52) at the Fermi level.", "The remaining notes are on the crystal's structure and ground state.", "The crystal's relaxation moved far from the starting structure.", "The magnetic order is undecided, since the lowest states are too close to rank with confidence.", "In its magnetic order, a distortion shifts atoms by up to 0.04 Å, which is averaged out in the structure that is given."]}, "run_times": {"this_property": ["Our DFT code, r²SCAN single point with density of states (8 atoms, 392 k-points, 2,704-point k-mesh for the density of states, spin-polarised): 92 s on 16 vCPUs (AMD EPYC)."]}}